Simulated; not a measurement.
{"material": "amorphous InGaZnO₄", "defect": "Sr in place of Zn", "method": "These results are calculated by density functional theory, in the hybrid HSE06 unless a key names another functional. The film is modelled by 6 periodic cells, with no surface, which were chosen from 8 for a low energy and a wide gap. First the learned potential PET-MAD-S 1.6 quenched them from the melt at about 60 K/ps, with springs to keep hot anions from pairing. r²SCAN then aged each by keeping whichever of over 100 local disturbances lowered it, and r²SCAN+rVV10 relaxed it to zero stress. Plain r²SCAN then relaxed its atoms once more. Each site is a random Zn atom of a cell. The film only relaxes about the defect, and isn't melted or annealed with it, so an impurity that was there during growth may be bonded otherwise. Our plane-wave PAW DFT code relaxed each charge at fixed volume and spin, first in r²SCAN (500 eV) from distorted starts and from the neighbouring charges' structures, and then in HSE06 (450 eV) from the best of those, at the k-point (¼, ¼, ¼), with Γ too for the band edges. Spin–orbit coupling and zero-point motion are left out. Charged cells have Kumagai and Oba's correction, and vertical levels that of Gake et al., both in our own code, with the film's dielectric constants from perturbation theory in r²SCAN, at Γ in one to three of its cells.", "known_error": "In our tests, mostly on vacancies, H and main-group guests in oxides and nitrides, a site's thermodynamic level in HSE06 moved by 0.05 eV in VASP at the same structures (root mean square), by 0.2 in a cell four times as large, and by 0.2 with 60% more starts, which moved a mean of six sites by 0.1. Most hardly moved, and a few by 1 eV or more. Those starts moved HSE06's vertical levels by 0.4 eV, and formation energies in both HSE06 and r²SCAN by 0.2, apart from two sites in Si₃N₄. Where we compared them, HSE06's gaps of such cells lay from about 1.5 eV under measured ones (SiO₂ and AlN) to about 1 over (Nb₂O₅), so whether a level near an edge is in a real film's gap isn't settled.", "check_against_measurements": "In HSE06, eleven vertical levels in amorphous oxides were 0.9 eV from measured absorption, photoemission and detrapping energies (root mean square), which misses our bar of 0.6, though an absorption also has the attraction that these leave out. The error in a change was 1.2 eV, against 2.1 for predicting none. HSE06's thermodynamic levels in two silicate glasses failed against redox potentials in melts: under 80% of pairs were in order, and changes were worse than predicting none. A melt compensates each charge and these cells don't, and the errors follow the defect's charge, by about 1 eV for each unit.", "definitions": "A level is the Fermi level at which two relaxed charges are equal in energy, whatever barrier lies between them. A vertical level keeps the atoms of its first charge, and has no attraction between electron and hole. Each method's edges are its own highest filled and lowest empty levels of the same cell with nothing added. They can be tail states, and they and the film's own traps can lie on the miscoordinated atoms that a fast quench leaves. U is the level at which a charge gains an electron less that at which it loses one. It is given only at sites where every carrier is on or beside the defect, and the spin on the Sr changes in both steps with no bond between anions made or broken, so its mean needn't be the difference of the mean levels. A carrier counts as spread if under about half of it lies in a sphere of 15 atoms' volume. So small a cell can't hold a shallow, hydrogen-like state. A state with no unpaired electron is spin-restricted. Each method has its own state of each charge, which is the lowest that it found, except that one with a spread carrier has to be 0.7 eV lower to count, and one with a carrier trapped elsewhere 0.5 eV. Charges that weren't tried can be lower, as the film itself can trap further carriers. A bond is any contact within 0.45 Å of the covalent radii's sum that no third atom bridges at over 80°. Formation energies have the Fermi level at the method's own valence edge, and exchange atoms with fcc Sr and hcp Zn. They leave out what the glass itself gained, where undoing the defect shows a gain. If the Sr held all the change, its formal valence would be the charge plus 2. An atom's spin or share is that in its Voronoi cell.", "charges_tried": ["+1", "0", "−1"], "site": "5 of 6", "place_angstrom": [3.66, 4.05, 3.83], "bonds_of_the_Zn_that_was_there_in_r2scan": "O at 1.94, O at 2.00, O at 2.00, O at 2.05 Å", "the_host_cells_atoms_by_number_of_bonds_in_r2scan": {"Ga": {"4": 8, "5": 6, "6": 1}, "In": {"5": 9, "6": 6}, "O": {"3": 26, "4": 33, "5": 1}, "Zn": {"4": 9, "5": 6}}, "structure_before_relaxing_made_from_the_r2scan_host": {"lattice_angstrom": [[10.6, -0.059, 0.395], [-0.066, 11.175, 0.141], [0.393, 0.138, 10.858]], "positions_angstrom": {"Ga1": [1.38, 1.58, 4.5], "Ga2": [7.53, 7.0, 7.79], "Ga3": [9.62, 3.79, 11.62], "Ga4": [6.83, 8.03, 1.94], "Ga5": [9.24, 5.79, 5.77], "Ga6": [1.79, 3.6, 10.09], "Ga7": [7.7, 9.01, 9.91], "Ga8": [8.9, 9.95, 2.84], "Ga9": [10.63, 9.94, 10.48], "Ga10": [6.16, 10.02, 4.34], "Ga11": [10.18, 0.3, 7.82], "Ga12": [4.55, 5.73, 8.02], "Ga13": [0.6, 0.94, 1.08], "Ga14": [3.79, 7.86, 2.95], "Ga15": [2.96, 10.73, 3.1], "In16": [4.74, 8.88, 8.29], "In17": [4.04, 1.18, 6.01], "In18": [5.61, 6.95, 5.17], "In19": [6.97, 5.19, 2.85], "In20": [2.23, 6.42, 6.03], "In21": [8.05, 1.34, 9.71], "In22": [6.56, 4.03, 5.97], "In23": [4.73, 2.64, 8.94], "In24": [10.04, 5.07, 8.82], "In25": [2.7, 0.05, 8.93], "In26": [8.59, 1.82, 3.44], "In27": [10.65, 8.45, 7.77], "In28": [0.81, 7.82, 3.64], "In29": [9.82, 7.12, 0.9], "In30": [0.23, 4.5, 3.02], "O31": [0.6, 2.84, 11.37], "O32": [8.21, 6.08, 9.19], "O33": [2.21, 4.14, 2.46], "O34": [0.51, 6.43, 2.05], "O35": [2.48, 11.25, 4.87], "O36": [0.88, 3.6, 8.49], "O37": [1.32, 8.24, 10.39], "O38": [10.33, 5.34, 10.89], "O39": [8.12, 6.76, 2.06], "O40": [5.58, 7.15, 3.04], "O41": [2.74, 2.77, 5.14], "O42": [0.54, 1.57, 6.31], "O43": [2.83, 6.67, 3.99], "O44": [5.39, 4.55, 9.18], "O45": [3.86, 10.44, 7.25], "O46": [8.47, 1.33, 7.61], "O47": [1.84, 1.09, 2.49], "O48": [6.68, 8.7, 5.5], "O49": [3.15, 2.37, 10.46], "O50": [8.86, 3.96, 2.55], "O51": [7.97, 11.05, 4.67], "O52": [1.2, -0.35, -0.07], "O53": [6.78, 8.56, 8.34], "O54": [3.13, 1.77, 7.86], "O55": [9.65, 8.81, 4.06], "O56": [5.58, 0.54, 4.77], "O57": [8.51, 3.34, 10.25], "O58": [6.19, 5.92, 7.02], "O59": [2.16, 9.14, 2.52], "O60": [5.65, 2.38, 6.96], "O61": [4.06, 10.01, 10.06], "O62": [4.07, 7.58, 6.56], "O63": [4.29, 9.35, 4.07], "O64": [10.51, 2.56, 4.36], "O65": [3.48, 7.29, 1.2], "O66": [7.12, 10.67, 10.28], "O67": [7.86, 2.65, 5.19], "O68": [10.95, 5.73, 5.14], "O69": [5.98, 4.92, 0.96], "O70": [9.68, 0.44, 2.34], "O71": [9.35, 9.18, 1.2], "O72": [4.34, 11.2, 1.99], "O73": [1.4, 8.38, 5.66], "O74": [4.21, 7.08, 9.25], "O75": [0.95, 6.62, 7.83], "O76": [9.0, 7.33, 6.73], "O77": [7.11, 1.85, 1.99], "O78": [5.32, 4.84, 4.45], "O79": [6.61, 8.07, 11.09], "O80": [1.01, 10.21, 8.31], "O81": [9.51, 10.02, 7.08], "O82": [9.87, 11.61, 9.85], "O83": [7.02, 9.69, 2.68], "O84": [9.47, 8.56, 9.65], "O85": [2.6, 5.19, 10.42], "O86": [4.55, 2.83, 2.53], "O87": [6.02, 1.85, 10.33], "O88": [9.13, 4.42, 7.02], "O89": [7.72, 5.6, 4.8], "O90": [3.25, 4.88, 7.04], "Zn91": [2.38, 8.95, 0.52], "Zn92": [7.26, 0.97, 6.08], "Zn93": [7.14, 4.77, 10.0], "Zn94": [3.07, 9.4, 5.75], "Zn95": [8.57, 9.28, 5.63], "Zn96": [1.99, 3.18, 6.99], "Zn97": [5.28, 6.62, 10.97], "Zn98": [5.12, -0.26, 0.12], "Zn99": [5.55, 1.21, 2.92], "Zn100": [2.28, 5.76, 1.36], "Zn101": [5.82, 2.95, 1.01], "Zn102": [2.97, 2.49, 1.53], "Zn103": [9.54, 2.65, 6.36], "Zn104": [2.14, 6.77, 9.43], "Sr105": [3.66, 4.05, 3.83]}}, "gap_in_hse06_ev": 2.5, "gap_in_r2scan_ev": 1.34, "levels": [{"charges": "+1/0", "above_valence_edge_in_hse06_ev": 0.62, "below_conduction_edge_in_hse06_ev": 1.89, "above_valence_edge_in_r2scan_ev": -0.05, "notes_on_hse06": ["Here a carrier lies mainly on the film's atoms beyond the defect's first neighbours at charge +1, in a trap that the film has anyway or that the defect made."]}, {"charges": "0/−1", "above_valence_edge_in_hse06_ev": null, "below_conduction_edge_in_hse06_ev": null, "notes_on_hse06": ["Here there is no value, as a carrier is spread over the cell at charge −1."]}], "states_in_hse06": [{"charge": "+1", "unpaired_electrons": 1, "carriers": "some trapped elsewhere in the film", "lowest_of_the_charges_tried_at_fermi_levels": "below 0.62 eV", "formation_energy_in_r2scan_ev": -2.8, "correction_included_in_hse06_ev": 0.24, "bonds_of_the_added_Sr": "O at 2.33, O at 2.34, O at 2.41, O at 2.42, O at 2.43, O at 3.03 Å", "atoms_with_most_spin": [{"atom": "O51", "spin": 0.85, "from_the_added_atom_angstrom": 6.2, "bonds": "Zn at 2.06, Zn at 2.19, In at 2.39 Å"}], "other_minima": [{"uncorrected_energy_over_this_in_hse06_ev": 0.1, "unpaired_electrons": 1}], "unpaired_electrons_tried_in_either_method": [1], "starts": {"HSE06": 3, "r²SCAN": 15}, "largest_force_ev_per_angstrom": 0.021, "relaxed_positions_of_atoms_that_moved_over_0.15_angstrom": {"Ga3": [9.7, 3.72, 11.49], "Ga5": [9.51, 5.79, 5.87], "Ga10": [5.96, 9.87, 4.31], "In18": [5.38, 6.99, 5.16], "In19": [7.24, 5.25, 2.84], "In22": [6.77, 4.05, 6.17], "In28": [0.7, 7.91, 3.69], "In30": [0.02, 4.6, 3.09], "O31": [0.61, 2.71, 11.19], "O33": [1.91, 4.14, 2.33], "O41": [2.72, 2.59, 5.25], "O43": [3.31, 6.65, 4.27], "O44": [5.52, 4.49, 9.02], "O50": [8.86, 3.83, 2.35], "O51": [8.04, 11.16, 4.86], "O55": [9.6, 8.96, 4.11], "O56": [5.69, 0.44, 4.76], "O62": [4.03, 7.62, 6.74], "O68": [11.25, 5.74, 5.28], "O72": [4.36, 10.98, 2.04], "O78": [5.95, 4.99, 4.48], "O89": [8.77, 5.37, 4.33], "O90": [3.38, 4.88, 6.93], "Zn92": [7.18, 1.06, 6.21], "Zn100": [2.1, 5.74, 1.27], "Sr105": [3.69, 4.28, 3.97]}}, {"charge": "0", "unpaired_electrons": 0, "lowest_of_the_charges_tried_at_fermi_levels": "above 0.62 eV", "formation_energy_in_r2scan_ev": -2.86, "bonds_of_the_added_Sr": "O at 2.33, O at 2.34, O at 2.42, O at 2.43, O at 2.44, O at 2.94 Å", "unpaired_electrons_tried_in_either_method": [0], "starts": {"HSE06": 2, "r²SCAN": 7}, "largest_force_ev_per_angstrom": 0.014, "relaxed_positions_of_atoms_that_moved_over_0.15_angstrom": {"Ga3": [9.68, 3.7, 11.49], "Ga5": [9.52, 5.77, 5.86], "In18": [5.44, 7.04, 5.13], "In19": [7.23, 5.2, 2.84], "In22": [6.74, 4.03, 6.18], "In30": [-0.02, 4.55, 3.08], "O31": [0.61, 2.71, 11.19], "O33": [1.89, 4.13, 2.36], "O41": [2.65, 2.59, 5.25], "O43": [3.31, 6.69, 4.26], "O44": [5.52, 4.52, 9.02], "O50": [8.82, 3.76, 2.36], "O58": [6.28, 6.0, 6.92], "O62": [4.08, 7.65, 6.72], "O68": [11.28, 5.71, 5.29], "O78": [5.95, 4.98, 4.49], "O89": [8.77, 5.35, 4.32], "O90": [3.42, 4.9, 6.9], "Zn96": [1.88, 3.02, 6.99], "Zn100": [2.11, 5.74, 1.31], "Sr105": [3.66, 4.31, 4.03]}}, {"charge": "−1", "unpaired_electrons": 1, "carriers": "some spread over the cell", "bonds_of_the_added_Sr": "O at 2.33, O at 2.34, O at 2.42, O at 2.43, O at 2.44, O at 2.94 Å", "atoms_with_most_spin": [{"atom": "In22", "spin": 0.05, "from_the_added_atom_angstrom": 3.8, "bonds": "O at 2.04, O at 2.11, O at 2.14, O at 2.17, O at 2.51 Å"}], "unpaired_electrons_tried_in_either_method": [1], "starts": {"HSE06": 2, "r²SCAN": 11}, "largest_force_ev_per_angstrom": 0.009, "relaxed_positions_of_atoms_that_moved_over_0.15_angstrom": {"Ga3": [9.68, 3.7, 11.49], "Ga5": [9.52, 5.77, 5.87], "In18": [5.44, 7.04, 5.13], "In19": [7.24, 5.2, 2.84], "In22": [6.73, 4.02, 6.2], "In30": [-0.01, 4.55, 3.09], "O31": [0.61, 2.72, 11.19], "O33": [1.9, 4.13, 2.36], "O41": [2.66, 2.59, 5.24], "O43": [3.3, 6.69, 4.25], "O44": [5.52, 4.5, 9.01], "O50": [8.82, 3.76, 2.36], "O58": [6.27, 6.02, 6.93], "O62": [4.06, 7.66, 6.71], "O68": [11.28, 5.71, 5.29], "O78": [5.95, 4.99, 4.5], "O89": [8.79, 5.37, 4.31], "O90": [3.41, 4.89, 6.89], "Zn96": [1.9, 3.05, 6.98], "Zn100": [2.11, 5.74, 1.3], "Sr105": [3.67, 4.32, 4.02]}}]}